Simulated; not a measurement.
{"formula": "Cs2K2ZnSb2", "space_group": "R-3m", "property": "effective masses", "method": {"name": "r²SCAN+rVV10 without spin–orbit coupling or phonons, as the bare bands' conductivity masses, averaged over each edge's carriers at 300 K", "program": "The DFT code and BoltzTraP2 26.3.1", "known_error": "In our tests against HSE06 with spin–orbit coupling, r²SCAN's mean masses were 8% off for the electrons of 12 semiconductors and 13% off for the holes of nine, which were mostly too light."}, "notes": ["A carrier's mass is the harmonic mean over directions.", "The distance to the next band is the least at one k-point, among the states within 0.1 eV of the edge.", "Spin–orbit coupling on its heavy atoms can change the masses markedly.", "Coordinates of k are in the reciprocal axes of the conventional cell.", "The remaining notes are on the crystal's structure and ground state.", "Without spin–orbit coupling, a narrow gap in r²SCAN+rVV10 of a compound of Sb, Te, Hg or Tl can be too wide as well as too narrow."], "caution": "Some of these results are doubtful; see the notes after them.", "structure": {"cell": {"a": 6.08, "c": 30.948}, "sites": [["Cs", "6c", 0, 0, 0.205], ["K", "6c", 0, 0, 0.3756], ["Zn", "3a", 0, 0, 0], ["Sb", "6c", 0, 0, 0.0796]], "relaxed_in": "r²SCAN+rVV10", "starting_structure": "a calculated one from the Open Quantum Materials Database"}, "values": {"electron_mass_mₑ": 0.29, "electron_masses_by_direction_mₑ": {"in the ab plane": 0.28, "along c": 0.3}, "electron_density_of_states_mass_mₑ": 0.28, "effective_density_of_conduction_states_at_300_K_per_cm3": 3.7e+18, "conduction_bottom_at": "Γ", "distance_to_the_next_conduction_band_eV": 1.18, "hole_mass_mₑ": 1.7, "hole_masses_by_direction_mₑ": {"in the ab plane": 2.0, "along c": 1.2}, "hole_density_of_states_mass_mₑ": 4.1, "effective_density_of_valence_states_at_300_K_per_cm3": 2.1e+20, "valence_top_at": "zone-boundary point k = (0.5, 0, 0.5)", "distance_to_the_next_valence_band_eV": 0.07}, "ground_state": {"method": "r²SCAN+rVV10", "program": "dft", "energy_above_hull_meV_per_atom": 39, "magnetic_order": "none"}, "notes_on_the_results": {"notes": ["With spin–orbit coupling the valence top is at Γ, so the holes' masses may differ from these."]}, "run_times": {"this_property": ["r²SCAN+rVV10 single point with band energies, 2 runs (7 atoms, 32 k-points): 13 s (bands at 22 k-points) and 19 s (bands at 28 k-points) on 4 vCPUs (Intel Xeon).", "r²SCAN+rVV10 single point with band energies, 4 runs (7 atoms, 32 k-points): from 4 s (bands at 148 k-points) to 27 s (bands at 320 k-points) on 16 vCPUs, summing to 47 s.", "BoltzTraP2, band interpolation and Boltzmann transport (7 atoms, 3 bands, 335 irreducible k-points): 10 s on 4 vCPUs (AMD EPYC).", "Together these used 15 vCPU-minutes."]}}